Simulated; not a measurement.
{"formula": "Ru2B3", "space_group": "P6_3/mmc", "property": "surface energy and work function", "of": {"face": "(0 0 0 1)", "termination": "half a plane of B, with Ru at 1.40 Å, B at 2.80 Å and B at 3.59 Å beneath it as cut"}, "method": {"name": "r²SCAN on a slab", "program": "dft", "known_error": "In our r²SCAN tests, work functions were 0.2 eV too low on average and up to 0.7 (37 faces of 16 crystals), and five elements' mean surface energies within 21% of measurement; compounds' are untested."}, "notes": ["The surface stress is rough: in our test on one face of a metal, it went from 0.8 to 1.9 N/m with the mesh and the thickness.", "The cut leaves half of one plane on each side, and a face that ends in a whole plane can have very different values.", "The cut breaks 41.0 Ru–B (2.19 Å) and 13.7 Ru–Ru (2.81 Å) bonds per nm², for the two new faces together.", "The slab is bare and stoichiometric. A learned potential (PET-OMat) chose its cut and starting positions, from which r²SCAN relaxed it. A reconstruction may have been missed, and no other thickness was tried."], "structure": {"cell": {"a": 2.907, "c": 12.769}, "sites": [["Ru", "4f", "1/3", "2/3", 0.64], ["B", "2c", "1/3", "2/3", 0.25], ["B", "4f", "1/3", "2/3", 0.0307]], "relaxed_in": "r²SCAN", "starting_structure": "a measured one from the Crystallography Open Database", "slab": {"atoms": 20, "thickness_A": 12.8, "surface_cell": {"a": 2.91, "b": 5.04, "gamma": 90.0}}}, "values": {"surface_energy_J_per_m2": 3.73, "work_function_eV": 5.43, "tensile_surface_stress_averaged_over_directions_N_per_m": 1.8, "outer_atoms_move_out_from_slab_middle_A": {"B": -0.27}}, "ground_state": {"method": "r²SCAN", "program": "dft", "energy_above_hull_meV_per_atom": 0, "magnetic_order": "none"}, "notes_on_the_results": {"notes": ["Another cut of this face gives 3.82 J/m², as the mean of its two sides."]}, "run_times": {"this_property": ["The learned potential PET-OMat, first guess at the structure, which DFT may not use (10 atoms): 13 s on 4 vCPUs (Intel Xeon).", "The learned potential PET-OMat, screening and relaxations of candidate slabs, 3 runs (at most 112 atoms): from 25 s (1 face) to 5.8 min (15 faces) on 16 vCPUs (AMD EPYC), summing to 11 min.", "r²SCAN relaxation in a fixed cell, 3 runs (cell with vacuum): from 2.3 min (20 atoms, 104 k-points, 7 steps) to 6.8 min (50 atoms, 39 k-points, 6 steps) on 16 vCPUs, summing to 12 min.", "r²SCAN relaxation in a fixed cell (10 atoms, 169 k-points, cell with vacuum, 4 steps): 54 s on 4 vCPUs (Intel Xeon).", "r²SCAN single point, 4 runs: from 27 s (20 atoms, 1,254 k-points) to 2.2 min (50 atoms, 95 k-points, cell with vacuum) on 16 vCPUs, summing to 4.7 min.", "r²SCAN single point, 4 runs (10 atoms): from 26 s (2,166 k-points) to 97 s (2,565 k-points) on 4 vCPUs, summing to 3.4 min.", "Together these used 7.8 vCPU-hours.", "These runs were for 4 cuts of its faces together."]}}